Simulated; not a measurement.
{"formula": "Mg3Zn", "space_group": "Cmcm", "property": "plasma frequency and Fermi velocity", "method": {"name": "r²SCAN", "program": "The DFT code and BoltzTraP2 26.3.1", "known_error": "In our tests on 28 metals, its plasma frequencies missed the measured ones by 13% in the median and were mostly too high, most of all in the magnets Fe and FeSn, at 1.7 and 2.6 times the measured."}, "notes": ["BoltzTraP2 interpolated the bands from 599 irreducible k-points. The sums over the Fermi surface are at 300 K, without spin–orbit coupling. The plasma frequency is Drude's, unscreened. All electrons are taken to have one mean free path λ, which isn't calculated. Correlations that make electrons heavier are left out."], "caution": "The crystal's structure or ground state is in some doubt; see the notes after the results.", "structure": {"cell": {"a": 3.219, "b": 10.952, "c": 9.059}, "sites": [["Mg", "4c", 0, 0.0395, 0.25], ["Mg", "8f", 0, 0.3643, 0.0348], ["Zn", "4c", 0, 0.7551, 0.25]], "relaxed_in": "r²SCAN", "starting_structure": "a calculated one from the Open Quantum Materials Database"}, "values": {"plasma_frequency_eV": 5.99, "rms_fermi_velocity_1e5_m_per_s": 8.91, "resistivity_times_mean_free_path_1e-16_ohm_m2": 13.2, "lowest_plasma_frequency_eV": 5.88, "highest_plasma_frequency_eV": 6.16, "resistivity_times_mean_free_path_along_best_axis_1e-16_ohm_m2": 12.6, "resistivity_times_mean_free_path_along_worst_axis_1e-16_ohm_m2": 14.1}, "ground_state": {"method": "r²SCAN", "program": "dft", "energy_above_hull_meV_per_atom": 10, "magnetic_order": "none"}, "notes_on_the_results": {"notes": ["The plasma frequency is 6.16 eV along c, 5.93 along a and 5.88 along b, with a root mean square of 5.99. On their own k-mesh, these sums have 0.35 states per eV and atom at the Fermi level.", "The resistivity times λ is 12.6 × 10⁻¹⁶ Ω m² along c, 13.0 along a and 14.1 along b, with a harmonic mean of 13.2.", "The remaining notes are on the crystal's structure and ground state.", "Learned potentials relaxed some other structures of this formula and put them higher, and DFT didn't calculate them, so one may still be lower."]}, "run_times": {"this_property": ["r²SCAN single point with band energies (8 atoms, 288 k-points, bands at 96 k-points): 17 s on 4 vCPUs (AMD EPYC).", "r²SCAN single point with band energies, 4 runs (8 atoms, 288 k-points): from 6 s (bands at 238 k-points) to 10 s (bands at 320 k-points) on 16 vCPUs (AMD EPYC), summing to 33 s.", "BoltzTraP2, band interpolation and Boltzmann transport, 3 runs (8 atoms): from 12 s (5 bands, 96 irreducible k-points) to 18 s (6 bands, 599 irreducible k-points) on 4 vCPUs (AMD EPYC), summing to 42 s.", "Together these used 13 vCPU-minutes."]}}